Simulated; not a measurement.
{"formula": "OsCl2F2", "space_group": "Cmmm", "property": "relaxed structure and formation energy", "method": {"name": "r²SCAN+rVV10", "program": "dft", "known_error": "On crystals of molecules or chains in our tests, it missed measured formation enthalpies by 0.07 eV per atom and volumes by 3% on average; but in 131 F-rich crystals, r²SCAN+rVV10, mostly without a U, made every volume smaller than the measured one, by 6% on average. Its competing phases and elements may have used any of our builds. Put on one zero, their energies agreed within 0.13 meV per atom in nine of ten, but about one magnetic run in fifty ended in another state."}, "notes": ["The values with spin–orbit coupling rest on a further run, with no atom moved and the spins started along c. All the others leave it out.", "The hull is built from a list of measured and predicted phases of these elements, in the same method. Most of those were relaxed by a learned potential and then loosely by DFT, which in a few left the potential's cell as it was.", "In our tests the cohesive energies of 22 transition metals missed by 0.4 eV per atom on average, and a compound carries its elements' errors in proportion.", "The formation energy is relative to hcp Os, Cl₂ molecules and F₂ molecules.", "Our list of phases has no other structure of this formula, so none was compared.", "Its gap is called direct or indirect in the zone of the magnetic cell, which is twice as large as the crystal's primitive cell and folds its bands.", "Without a U, the gap in r²SCAN+rVV10 of a compound with moments on an open d shell can be several times too narrow.", "The magnetic orders were compared without spin–orbit coupling, which is strong on Os, and can change which is lowest.", "r²SCAN+rVV10 can choose the wrong magnetic order, or give one to a crystal that really has none."], "caution": "Some of these results are doubtful; see the notes after them.", "structure": {"cell": {"a": 7.301, "b": 6.735, "c": 3.548}, "sites": [["Os", "2a", 0, 0, 0], ["Cl", "4j", 0, 0.2304, 0.5], ["F", "4g", 0.2583, 0, 0]], "relaxed_in": "r²SCAN+rVV10", "before_relaxation": {"source": "a calculated one, made by putting other elements into a structure from the Materials Project or the Crystallography Open Database and relaxing it with the learned potential PET-OMat", "space_group": "Cmmm", "cell": {"a": 7.948, "b": 8.501, "c": 3.604}, "sites": [["Os", "2a", 0, 0, 0], ["Cl", "4j", 0, 0.1838, 0.5], ["F", "4g", 0.2391, 0, 0]]}}, "values": {"formation_energy_eV_per_atom": -1.309, "energy_above_hull_meV_per_atom": 0, "cohesive_energy_eV_per_atom": 3.91, "band_gap_eV": 1.43, "gap_is_direct": false, "least_direct_gap_eV": 1.51, "density_g_per_cm3": 5.7, "volume_Å3_per_atom": 17.44, "magnetic_order": "antiferromagnetic", "kind_of_order_is_decided_in_this_method": true, "net_moment_μB_per_formula_unit": 0.0, "formation_energy_with_spin_orbit_eV_per_atom": -1.318, "band_gap_with_spin_orbit_eV": 1.36, "dimensions_of_bonding": 1, "is_polar": false, "nearest_neighbours_Å": {"Os–F": 1.89, "Os–Cl": 2.36}, "neighbours": {"Os": "2 F at 1.89 Å (180° apart) and 4 Cl at 2.36 Å [OsF₂Cl₄ octahedron, angles 82 to 98°]", "Cl": "2 Os at 2.36 Å (98° apart)", "F": "1 Os at 1.89 Å"}, "shortest_distances_of_other_pairs_Å": {"Os–Os": 3.55}, "lowest_mixture_of_other_formulas": [{"formula": "OsCl3F", "space_group": "Pmma", "share_of_atoms": 0.667, "formation_energy_eV_per_atom": -0.984, "structure_is_from": "OQMD"}, {"formula": "OsF5", "space_group": "P2_1/c", "share_of_atoms": 0.32, "formation_energy_eV_per_atom": -1.945, "structure_is_from": "the Materials Project"}, {"formula": "Os", "share_of_atoms": 0.013}], "energy_above_that_mixture_meV_per_atom": -31}, "notes_on_the_results": {"notes": ["DFT reaches this structure both by itself and after a learned potential has taken the relaxation's first steps. No distortion of lower symmetry was looked for, except any that an order of spins or orbitals brings, so the crystal may be unstable against one.", "The crystal's relaxation moved far from the starting structure.", "Through its 4 Cl and 2 F, Os shares edges with 2 Os.", "The strongest bonds, judged by their lengths, form chains, and the shortest contact between those is Cl–F at 3.09 Å.", "The relaxed crystal is itself among the listed phases, one from Alexandria.", "By the formula's charges, its Os has four 5d electrons, and in an octahedron spin–orbit coupling usually leaves such an ion with no moment (J = 0). So the real crystal may well have no moments on Os, and no order of them. In our tests K₂OsBr₆ and Ba₂YIrO₆ kept their moments even with the coupling, though both are really non-magnetic (Warzanowski et al., doi:10.1103/PhysRevB.108.125120, 2023; and Hammerath et al., arXiv:1707.06027, 2017)."]}, "run_times": {"relaxation_and_ground_state": ["r²SCAN+rVV10 single point, 18 runs: from 4 s (5 atoms, 200 k-points, light settings) to 14 s (5 atoms, 432 k-points, spin-polarised) on 4 vCPUs (AMD EPYC), summing to 2.3 min.", "r²SCAN+rVV10 single point, 6 runs (spin-polarised, light settings): from 5 s (10 atoms, 112 k-points) to 8 s (20 atoms, 50 k-points) on 16 vCPUs (AMD EPYC), summing to 38 s.", "r²SCAN+rVV10 relaxation, 4 runs (spin-polarised): from 8 s (5 atoms, 200 k-points, 7 steps) to 12 s (10 atoms, 60 k-points, 7 steps) on 16 vCPUs (AMD EPYC), summing to 38 s.", "r²SCAN+rVV10 relaxation, 2 runs (5 atoms, spin-polarised): 4 s (120 k-points, 2 steps) and 16 s (48 k-points, 9 steps) on 4 vCPUs (AMD EPYC).", "r²SCAN+rVV10 single point with band energies, 3 runs (10 atoms, 216 k-points, spin-polarised): from 6 s (bands at 8 k-points) to 26 s (bands at 78 k-points) on 16 vCPUs, summing to 39 s.", "r²SCAN+rVV10 single point with band energies (10 atoms, 32 k-points, bands at 12 k-points, spin-polarised): 7 s on 4 vCPUs (AMD EPYC).", "r²SCAN+rVV10+SOC single point with band energies (10 atoms, 32 k-points, bands at 12 k-points): 7 s on 16 vCPUs (AMD EPYC).", "Together these used 43 vCPU-minutes."]}}